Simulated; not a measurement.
{"material": "Mo(110) on SrVO₃(110) (cubic perovskite structure)", "family": "metal films on metallic oxides", "design": {"metal": "Mo(110)", "substrate": "SrVO3(110)"}, "interface": "Mo(110) on SrVO₃(110) (cubic perovskite structure)", "metal_structure": "bcc", "model": "A clean film on a clean face, at 0 K. It is strained to a common cell with at least six of its atoms to a layer, and never to a smaller one or a multiple of that, even where the two lattices match, so it usually meets the face at many different sites. The work of adhesion is the work to part them, or twice the metal's surface energy if that is less. The contact angle follows from it by the Young–Dupré equation.", "method": "r²SCAN+rVV10 with PAW at 450 eV, in the DFT code. The learned potential PET-MAD searched for the face's reconstruction and the film's placing, and DFT relaxed the lowest that it found, with the ceramic's lower half held and the film's outer layers rigid. There is no dipole correction. Each material's crystal and surface energy, and an insulator's band edges, were calculated once beforehand, and aren't among this design's timed runs.", "check_against_measurements": {"summary": "No measurement of wetting was found for these crystals, so the values are unchecked. On insulating oxides and halides, the same method's changes were 0.73 J/m² off, against 0.84 for predicting none.", "properties": {}}, "warnings": ["This face is polar, so half of its outermost plane was moved to the slab's other side. A real one may be compensated otherwise."], "caution": "Some of these results are doubtful; see the notes after them.", "work_of_adhesion_J_per_m2": 2.27, "work_to_part_J_per_m2": 2.27, "work_to_part_before_sides_relax_J_per_m2": 4.1, "work_to_part_by_PET_MAD_J_per_m2": 1.71, "given_back_as_sides_relax_J_per_m2": {"film": 0.16, "ceramic": 1.67}, "contact_angle_degrees": 109, "metal_surface_energy_J_per_m2": 3.37, "ceramic_surface_energy_mean_of_both_faces_J_per_m2": 1.66, "first_layer_above_highest_ceramic_atom_angstrom": 1.37, "first_layer_to_nearest_ceramic_atom": {"Mo–O": {"least_angstrom": 2.01, "mean_angstrom": 2.2, "film_atoms": 6, "film_atoms_near_the_least": 5, "near_means_within_angstrom": 0.35}, "Mo–V": {"least_angstrom": 2.77, "mean_angstrom": 3.31, "film_atoms": 6, "film_atoms_near_the_least": 2, "near_means_within_angstrom": 0.35}, "Mo–Sr": {"least_angstrom": 3.09, "mean_angstrom": 3.47, "film_atoms": 6, "film_atoms_near_the_least": 4, "near_means_within_angstrom": 0.35}}, "in_the_top_angstrom_of_a_cell_of_the_bare_face": "1 O", "area_angstrom2": 41.2, "film_principal_strains": [-0.0084, -0.0084], "angle_as_laid_between_film_shortest_in_plane_bond_and_face_shortest_repeat_degrees": 19.5, "k_mesh": [5, 3, 1], "crystals": ["SrVO₃ is indexed in Pm-3m, with a = 3.818 Å, as DFT relaxed it. It started from the Crystallography Open Database's entry 1512117, which PET-MAD relaxed first."], "structure_relaxed_by_PET_MAD": {"cell_angstrom": [[-5.399, 0.0, 0.0], [0.0, -7.636, 0.0], [0.0, 0.0, 29.712]], "elements": ["O", "O", "V", "V", "O", "O", "Sr", "Sr", "O", "O", "O", "O", "V", "V", "O", "O", "Sr", "Sr", "O", "O", "O", "O", "V", "V", "O", "O", "Sr", "Sr", "O", "O", "O", "O", "V", "V", "O", "O", "Sr", "Sr", "O", "O", "Mo", "Mo", "Mo", "Mo", "Mo", "Mo", "Mo", "Mo", "Mo", "Mo", "Mo", "Mo", "Mo", "Mo", "Mo", "Mo", "Mo", "Mo", "Mo", "Mo", "Mo", "Mo", "Mo", "Mo"], "positions_angstrom": [[-1.288, -1.908, 5.5], [-1.288, -5.726, 5.5], [-2.525, -1.9, 6.653], [-2.525, -5.718, 6.653], [-2.823, -3.819, 6.605], [-2.823, -0.001, 6.605], [-0.014, -3.814, 6.672], [-0.014, -7.632, 6.672], [-1.47, -1.909, 8.088], [-1.47, -5.727, 8.088], [-4.181, -1.909, 7.831], [-4.181, -5.727, 7.831], [-0.019, -1.91, 9.356], [-0.019, -5.728, 9.356], [-0.011, -3.817, 9.327], [-0.011, -7.635, 9.327], [-2.765, -3.818, 9.336], [-2.765, -7.636, 9.336], [-4.049, -1.909, 10.686], [-4.049, -5.727, 10.686], [-1.35, -1.909, 10.686], [-1.35, -5.727, 10.686], [-2.722, -1.906, 12.026], [-2.716, -5.73, 12.04], [-2.722, -3.818, 12.064], [-2.682, 0.001, 12.007], [-0.03, -3.831, 12.04], [-0.028, 0.01, 11.997], [-1.398, -1.905, 13.51], [-1.392, -5.732, 13.534], [-4.105, -1.832, 13.404], [-4.119, -5.799, 13.39], [-5.418, -1.928, 14.792], [-5.384, -5.686, 14.857], [0.037, -3.806, 14.791], [-0.215, 0.001, 15.18], [-2.764, -3.835, 14.607], [-2.733, -7.644, 14.516], [-3.826, -1.779, 16.127], [-3.607, -5.895, 16.016], [-5.248, -2.525, 17.492], [-7.873, -2.499, 17.578], [-7.058, -5.073, 17.541], [-6.202, -7.557, 17.299], [-4.491, -5.04, 17.604], [-8.73, -7.568, 17.51], [-4.385, -1.255, 19.688], [-7.044, -1.283, 19.701], [-6.185, -3.82, 19.784], [-5.277, -6.366, 19.696], [-8.874, -3.794, 19.743], [-7.958, -6.366, 19.714], [-5.271, -2.542, 21.989], [-7.971, -2.542, 21.989], [-7.071, -5.088, 21.989], [-6.171, -7.633, 21.989], [-4.371, -5.088, 21.989], [-8.87, -7.633, 21.989], [-4.371, -1.27, 24.212], [-7.071, -1.27, 24.212], [-6.171, -3.815, 24.212], [-5.271, -6.36, 24.212], [-8.87, -3.815, 24.212], [-7.971, -6.36, 24.212]]}, "structure_relaxed_by_DFT": {"cell_angstrom": [[-5.399, 0.0, 0.0], [0.0, -7.636, 0.0], [0.0, 0.0, 29.712]], "elements": ["O", "O", "V", "V", "O", "O", "Sr", "Sr", "O", "O", "O", "O", "V", "V", "O", "O", "Sr", "Sr", "O", "O", "O", "O", "V", "V", "O", "O", "Sr", "Sr", "O", "O", "O", "O", "V", "V", "O", "O", "Sr", "Sr", "O", "O", "Mo", "Mo", "Mo", "Mo", "Mo", "Mo", "Mo", "Mo", "Mo", "Mo", "Mo", "Mo", "Mo", "Mo", "Mo", "Mo", "Mo", "Mo", "Mo", "Mo", "Mo", "Mo", "Mo", "Mo"], "positions_angstrom": [[-1.288, -1.908, 5.5], [-1.288, -5.726, 5.5], [-2.525, -1.9, 6.653], [-2.525, -5.718, 6.653], [-2.823, -3.819, 6.605], [-2.823, -0.001, 6.605], [-0.014, -3.814, 6.672], [-0.014, -7.632, 6.672], [-1.47, -1.909, 8.088], [-1.47, -5.727, 8.088], [-4.181, -1.909, 7.831], [-4.181, -5.727, 7.831], [-0.019, -1.91, 9.356], [-0.019, -5.728, 9.356], [-0.011, -3.817, 9.327], [-0.011, -7.635, 9.327], [-2.765, -3.818, 9.336], [-2.765, -7.636, 9.336], [-4.049, -1.909, 10.686], [-4.049, -5.727, 10.686], [-1.35, -1.909, 10.686], [-1.35, -5.727, 10.686], [-2.702, -1.906, 12.008], [-2.695, -5.727, 12.026], [-2.722, -3.817, 12.051], [-2.675, 0.003, 11.994], [-0.013, -3.827, 12.031], [-0.012, 0.013, 11.984], [-1.391, -1.901, 13.498], [-1.383, -5.724, 13.523], [-4.108, -1.821, 13.391], [-4.122, -5.804, 13.384], [-5.409, -1.915, 14.753], [-5.375, -5.689, 14.815], [0.064, -3.8, 14.771], [-0.193, 0.009, 15.157], [-2.755, -3.824, 14.572], [-2.732, -7.64, 14.5], [-3.83, -1.773, 16.1], [-3.543, -5.858, 16.015], [-5.32, -2.536, 17.454], [-7.944, -2.53, 17.56], [-7.161, -5.132, 17.47], [-6.208, -7.594, 17.27], [-4.559, -5.042, 17.548], [-8.83, -7.611, 17.51], [-4.436, -1.262, 19.658], [-7.113, -1.268, 19.671], [-6.238, -3.81, 19.746], [-5.327, -6.356, 19.656], [-8.928, -3.795, 19.704], [-8.012, -6.347, 19.679], [-5.322, -2.532, 21.937], [-8.022, -2.532, 21.937], [-7.122, -5.077, 21.937], [-6.222, -7.622, 21.937], [-4.422, -5.077, 21.937], [-8.922, -7.622, 21.937], [-4.422, -1.259, 24.16], [-7.122, -1.259, 24.16], [-6.222, -3.804, 24.16], [-5.322, -6.349, 24.16], [-8.922, -3.804, 24.16], [-8.022, -6.349, 24.16]]}, "notes_on_the_results": {"known_limit": "There is no Hubbard U, and no spin unless the metal is a magnet, so the oxide's metal ions at the cut face may be poorly described. ", "warnings": ["The ceramic's top, from which the height is taken, is at its highest O, and 0.23 Å above the bare face's. Of the atoms in its outer 1 Å, 3 of 3 O have risen by 0.15 to 0.39 Å."]}, "run_times": ["search of a film's placings with PET-MAD (64 atoms): 40 s on 16 vCPUs (Intel Xeon).", "r²SCAN+rVV10 relaxation of a slab, 5 runs (24 to 64 atoms): 42 to 190 s each on 16 vCPUs (AMD EPYC)."]}